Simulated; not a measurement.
{"film": "amorphous Ga–Zn oxide (Ga:Zn = 1:1)", "defect": "an oxygen vacancy", "method": "Plane-wave PAW DFT in VASP 6.6.1, with the potentials In_d, Ga_d_GW, Zn, O and H, at 450 eV, in a periodic amorphous cell of about 72 metal atoms, made self-consistent at the one k-point (¼, ¼, ¼). Each run begins with a rough one in PBEsol, which in a charged cell gives a BRMIX warning, as it starts from neutral atoms. Every run is a single point at a structure that r²SCAN relaxed in our DFT code, in a cell that a learned potential had quenched. A defect's structure is a minimum from a search about one site. It needn't be the lowest there, nor its charge the stable one. The cell has one defect for about 100 O, and a uniform background cancels any charge. Its O are matched to the perfect film's by the least movement, which also names any vacant site, and a distance from the defect is from the nearest of that site and its H. The O K edge is the absorption of X-rays by one O's 1s electron, in the dipole approximation, as the mean of three polarisations. The cell is made self-consistent, without spin, with a whole 1s electron or half of one taken from that O and from the cell, in the meta-GGA r²SCAN or LAK. With that density held, the empty levels are found at four special k-points. A line's energy is its level, plus the cost in total energy of the whole hole in the same functional, plus one constant for each method, which puts crystalline ZnO's highest peak at 537.6 eV, the median of seven published spectra, which span 1.1 eV. Lines are Gaussians, 1 eV wide at half height, and there are no vibrations or excitations of a second electron. Everything is for 528 to 548 eV. The edge is where the cross-section first reaches 0.25 Mb, the mean energy is weighted by it, and a peak is a maximum that stands out by 3% of the highest. An initial-state shift is the depth of r²SCAN's 1s level with no hole, less the mean in the perfect cell. For that, the levels of the half of the atoms that lie furthest from the defect are aligned with the perfect cell's. The O is the hydroxyl's, or at a vacancy the one within 4 Å whose level the vacancy changes most, up or down. It's compared with the O at the same site of the perfect film. A film's spectrum would be the mean over all its O. The initial-state shifts aren't corrected for the charged defect's periodic images or background. In, Ga and Zn count as bonded to O within 2.65, 2.35 and 2.5 Å, and to H within 2.45, 2.2 and 2.25, and H to O within 1.3.", "film's_making": "The film is modelled by 8 cubic, periodic and stoichiometric cells of 162 atoms, with no surface and no hydrogen of their own. A learned potential cooled each from a melt, at 10 K/ps from 1,900 to 700 K, at no pressure. r²SCAN relaxed the cells to zero pressure, though a cube keeps a shear stress of about 1 GPa, and aged them: it put a vacancy (neutral, and +2) or a proton at each O, or a hydride beside each metal atom, relaxed, undid that and relaxed again, and kept any form that was over 0.04 eV lower with no O–O or metal–metal bond. A wider search can still find lower ones. A sputtered or ALD film isn't made so, and its structure may differ.", "known_errors": "At three sites in r²SCAN with a whole hole, a 3×3×3 mesh in place of the four k-points changed the cross-section by 1% on average, and moved the edge and peaks by at most 0.1 eV, though a faint peak can come or go. No larger cell was tried, and no second code has repeated a spectrum.", "lab_check": "Six measured peaks of crystalline β-Ga₂O₃, In₂O₃ and Mg(OH)₂ were compared with our nearest ones. On the scale that we had fixed beforehand, from the highest peaks of ZnO and MgO, r²SCAN's with a whole hole were 1.0 eV off on average, or 30% of the peaks' spacing, which misses our bar of 15%. That matched different peaks of MgO, so after seeing the spectra we set the scale here on ZnO alone. On it the miss is 0.5 eV (15%) with a whole hole in either functional, which is no fresh test. Half a hole does as well on the oxides, but gives no separate first peak in the hydroxide. The heights weren't checked, and we found no measured spectrum of a film like these or of a defect.", "series": "O K edges: oxygen vacancies in amorphous Ga–Zn oxide (Ga:Zn = 1:1)", "cell": {"name": "cell 4, site 106, from a later search", "atoms_with_no_defect": "Ga36 Zn36 O90", "side_Å": 12.64, "film's_density_g/cm³": 5.17}, "charge": "+2", "metals_about_the_vacant_site_in_the_perfect_film": "GaZn3", "atoms_within_4_Å_of_the_defect_or_described_below,_by_their_numbers_in_this_cell,_xyz_in_Å": "the vacant site: 0.00 0.00 0.00; O 122: -1.04 1.08 1.34; Ga 0: -1.91 -0.42 0.77; O 120: -0.87 -1.89 0.31; Zn 69: 1.07 -0.82 -2.39; Zn 39: 0.34 -2.06 1.81; O 73: 2.48 -0.87 -1.03; Zn 50: -0.90 2.77 0.24; O 95: 0.49 1.08 -2.79; O 128: 0.68 -0.56 3.06; O 155: -1.99 2.19 -1.22; Ga 3: -0.49 0.85 3.09; O 125: -3.30 -0.40 -0.35; O 106: 2.25 -2.11 1.50; Zn 58: -2.87 0.60 -1.90; Zn 38: 2.78 -0.26 2.11; O 149: 0.15 -2.54 -2.48; O 93: -1.73 -0.52 -3.24; O 103: 0.97 3.51 -0.81; O 74: -2.76 -1.21 2.32; Ga 8: 3.01 -2.39 -0.20; Ga 6: 1.50 2.57 -2.45; Ga 1: -1.82 -3.38 -0.29; O 105: 2.77 1.62 2.24", "about_this_form": ["The film doesn't go back once this defect is undone, so its changes include a lasting rearrangement."], "O": "atom 93", "is": "the most changed O within 4 Å", "neighbours_(and_how_many_O_each_metal_has)": "Ga at 1.89 Å (5 O), Ga at 1.91 Å (5 O), Zn at 2.09 Å (4 O), Zn at 2.32 Å (5 O)", "from_the_defect_Å": 3.71, "in_the_perfect_film": "Ga at 1.83 Å (5 O), Ga at 1.90 Å (5 O), Zn at 2.18 Å (6 O)", "moved_from_there_Å": 0.41, "initial-state_shift_in_r²SCAN_eV": 0.11, "of_which_the_change_from_the_perfect_film_eV": 0.59, "absorption_in_the_perfect_film": {"cross-section_in_Mb_at_every_0.5_eV_from_528_eV": {"r²SCAN, whole hole": "0.00 0.00 0.00 0.00 0.00 0.00 0.02 0.07 0.17 0.31 0.52 0.87 1.17 1.24 1.14 0.96 0.90 0.88 0.75 0.60 0.52 0.49 0.51 0.53 0.53 0.53 0.56 0.54 0.43 0.35 0.31 0.30 0.29 0.28 0.31 0.33 0.37 0.42 0.44 0.46 0.50", "r²SCAN, half a hole": "0.00 0.00 0.00 0.00 0.00 0.02 0.05 0.11 0.18 0.27 0.42 0.63 0.86 1.13 1.26 1.18 1.18 1.13 0.97 0.82 0.69 0.65 0.65 0.65 0.62 0.66 0.75 0.69 0.55 0.44 0.41 0.39 0.35 0.33 0.34 0.37 0.43 0.46 0.48 0.53 0.56", "LAK, whole hole": "0.00 0.00 0.00 0.00 0.00 0.01 0.03 0.08 0.18 0.31 0.54 0.90 1.17 1.22 1.11 0.93 0.88 0.85 0.71 0.56 0.49 0.45 0.47 0.50 0.51 0.51 0.53 0.52 0.43 0.34 0.30 0.30 0.29 0.28 0.30 0.33 0.36 0.41 0.44 0.46 0.49"}, "peaks_in_eV_(and_Mb)": {"r²SCAN, whole hole": "534.4 (1.24), 541.1 (0.57)", "r²SCAN, half a hole": "534.9 (1.26), 541.0 (0.75)", "LAK, whole hole": "534.4 (1.22), 541.2 (0.54)"}, "edge_eV": {"r²SCAN, whole hole": 532.31, "r²SCAN, half a hole": 532.4, "LAK, whole hole": 532.3}, "mean_energy_eV": {"r²SCAN, whole hole": 538.6, "r²SCAN, half a hole": 538.9, "LAK, whole hole": 538.57}}, "absorption_with_the_defect": {"cross-section_in_Mb_at_every_0.5_eV_from_528_eV": {"r²SCAN, whole hole": "0.00 0.00 0.00 0.00 0.00 0.00 0.01 0.03 0.12 0.29 0.51 0.77 1.09 1.27 1.27 1.15 0.94 0.76 0.65 0.63 0.61 0.58 0.61 0.67 0.69 0.63 0.54 0.49 0.42 0.42 0.45 0.42 0.39 0.34 0.29 0.27 0.28 0.29 0.28 0.29 0.36", "r²SCAN, half a hole": "0.00 0.00 0.00 0.00 0.00 0.00 0.02 0.07 0.16 0.28 0.40 0.57 0.83 1.09 1.32 1.36 1.19 0.97 0.87 0.84 0.78 0.77 0.80 0.82 0.80 0.75 0.73 0.66 0.57 0.57 0.55 0.52 0.47 0.41 0.37 0.34 0.33 0.30 0.30 0.35 0.41", "LAK, whole hole": "0.00 0.00 0.00 0.00 0.00 0.00 0.01 0.05 0.14 0.32 0.52 0.80 1.11 1.24 1.21 1.10 0.88 0.70 0.63 0.61 0.58 0.56 0.59 0.63 0.63 0.59 0.52 0.48 0.42 0.41 0.44 0.41 0.38 0.32 0.29 0.28 0.28 0.29 0.28 0.30 0.36"}, "peaks_in_eV_(and_Mb)": {"r²SCAN, whole hole": "534.7 (1.29), 539.9 (0.69)", "r²SCAN, half a hole": "535.3 (1.37), 539.6 (0.82)", "LAK, whole hole": "534.6 (1.24), 539.9 (0.64)"}, "edge_eV": {"r²SCAN, whole hole": 532.4, "r²SCAN, half a hole": 532.37, "LAK, whole hole": 532.33}, "mean_energy_eV": {"r²SCAN, whole hole": 538.47, "r²SCAN, half a hole": 538.82, "LAK, whole hole": 538.44}}, "change_from_the_perfect_film_eV": {"edge": {"r²SCAN, whole hole": 0.08, "r²SCAN, half a hole": -0.02, "LAK, whole hole": 0.03}, "mean energy": {"r²SCAN, whole hole": -0.14, "r²SCAN, half a hole": -0.08, "LAK, whole hole": -0.13}}, "run_times": ["r²SCAN ground state, with core levels and field gradients, in VASP, 2 runs (161 to 162 atoms): 352 to 666 s each on 16 vCPUs (AMD EPYC).", "r²SCAN single point with a core hole, and its absorption at that density, in VASP, 2 runs (161 to 162 atoms): 1,197 to 1,279 s each on 16 vCPUs (Intel Xeon).", "r²SCAN single point with half a core hole, and its absorption at that density, in VASP, 2 runs (161 to 162 atoms): 1,599 to 2,235 s each on 16 vCPUs (AMD EPYC).", "LAK single point with a core hole, and its absorption at that density, in VASP, 2 runs (161 to 162 atoms): 1,994 to 2,273 s each on 16 vCPUs (AMD EPYC, Intel Xeon).", "LAK ground state, with core levels and field gradients, in VASP, 2 runs (161 to 162 atoms): 679 to 723 s each on 16 vCPUs (AMD EPYC)."]}